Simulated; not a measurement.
{"formula": "Ca5TaN4F2", "space_group": "Amm2", "property": "band gap and magnetic moments under pressure", "method": {"name": "r²SCAN, from cells of slightly less and more volume with the shape and atoms relaxed, at 0 K", "program": "dft", "known_error": "In our tests of r²SCAN on nine mostly stiff crystals without moments, the gap's dE/d ln V was on average 1.0 eV from the measured one and its dE/dP 7 meV per GPa, though a soft crystal's error per GPa can be many times that, and those tests say nothing of a magnet's slopes."}, "notes": ["The slopes leave out spin–orbit coupling, which can change them.", "The remaining notes are on the crystal's structure and ground state.", "r²SCAN can choose the wrong magnetic order, or give one to a crystal that really has none."], "caution": "The crystal's structure or ground state is in some doubt; see the notes after the results.", "values": {"gap_slope_with_pressure_meV_per_GPa": 19.6, "gap_slope_with_log_volume_eV": -1.4, "least_direct_gap_slope_with_log_volume_eV": 2.11, "log_moment_slope_with_log_volume": 0.0, "hydrostatic_bulk_modulus_GPa": 71.2}, "structure": {"cell": {"a": 6.943, "b": 9.636, "c": 5.789}, "sites": [["Ca", "2a", 0, 0, 0], ["Ca", "8f", 0.2705, 0.1762, 0.4983], ["Ta", "2b", 0.5, 0, 0.0085], ["N", "4c", 0.2759, 0, 0.2105], ["N", "4e", 0.5, 0.1669, 0.8122], ["F", "4d", 0, 0.2226, 0.8186]], "relaxed_in": "r²SCAN", "starting_structure": "a calculated one from the Alexandria database"}, "ground_state": {"method": "r²SCAN", "program": "dft", "energy_above_hull_meV_per_atom": 82, "band_gap_eV": 0.2, "band_gap_with_spin_orbit_eV": 0.2, "magnetic_order": "ferromagnetic", "kind_of_order_is_decided_in_this_method": false}, "notes_on_the_results": {"notes": ["With 1% less and more volume (steps of 0.01 in ln V), and the shape and atoms relaxed, in the same magnetic order, the pressure changes by +0.74 and −0.69 GPa, which is a bulk modulus of 71.2 GPa. Each 1% of volume changes a by 0.37%, b by 0.34% and c by 0.29%.", "The r²SCAN gap changes by +14 meV when squeezed and by −14 meV when stretched, so dE/d ln V is −1.40 eV and dE/dP is 19.6 meV per GPa.", "The least direct gap changes by −20 meV when squeezed and by +22 meV when stretched, so its dE/d ln V is 2.11 eV and its dE/dP is −29.7 meV per GPa.", "The integral of the spin density's size, which is 0.08 μB per atom, changes by 0.00% when squeezed and by 0.00% when stretched, so d ln m/d ln V is 0.00. The net moment doesn't change.", "The remaining notes are on the crystal's structure and ground state.", "The magnetic order is undecided, since a rougher run with opposed spins, which are slight within the atomic spheres, ended near or below parallel spins and wasn't followed up.", "In r²SCAN, a gap as narrow as this crystal's is often half the real one, or less."]}, "run_times": {"this_property": ["r²SCAN relaxation in a fixed cell, 8 runs (12 atoms, 192 k-points, spin-polarised): from 13 s (1 step) to 35 s (5 steps) on 16 vCPUs (AMD EPYC), summing to 3.2 min.", "r²SCAN single point with band energies, 3 runs (12 atoms, 192 k-points, spin-polarised): from 24 s to 25 s (both of those: bands at 129 k-points) on 16 vCPUs (AMD EPYC), summing to 73 s.", "Together these used 71 vCPU-minutes."]}}